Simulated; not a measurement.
{"formula": "Y8CoIn3", "space_group": "P6_3mc", "property": "surface energy and work function", "of": {"face": "(1 0 -1 0)", "termination": "2 Y, with Y at 1.00 Å beneath it as cut"}, "method": {"name": "r²SCAN on a slab", "program": "dft", "known_error": "In our r²SCAN tests on four faces of Fe and Ni, work functions were 0.25 to 1.0 eV too low, and Fe's mean surface energy matched measurement; other magnets' are untested."}, "notes": ["The slab was started in the crystal's magnetic order, and no other was tried at the face.", "The surface stress is rough: in our test on one face of a metal, it went from 0.8 to 1.9 N/m with the mesh and the thickness.", "The moments are sizes, for each element's outermost atoms, however deep those lie. Each is within a sphere whose radius is about 0.4 of its atom's shortest bond, so a change in that bond at the face changes the value by that alone.", "The cut breaks 13.6 Y–In (3.21 to 3.82 Å), 13.6 Y–Y (3.33 to 3.61 Å) and 2.7 Y–Co (2.85 Å) bonds per nm², for the two new faces together.", "The slab is bare and stoichiometric. A learned potential (PET-OMat) chose its cut and starting positions, from which r²SCAN relaxed it. A reconstruction may have been missed, and no other thickness was tried.", "The remaining notes are on the crystal's structure and ground state.", "r²SCAN can give a metal moments that are too large, or that the real one lacks, and can choose the wrong order."], "structure": {"cell": {"a": 10.382, "c": 7.076}, "sites": [["Y", "2a", 0, 0, 0], ["Y", "2b", "1/3", "2/3", 0.0982], ["Y", "6c", 0.177, 0.823, 0.7787], ["Y", "6c", 0.4647, 0.5353, 0.4868], ["Co", "2b", "1/3", "2/3", 0.7117], ["In", "6c", 0.1636, 0.8364, 0.2383]], "relaxed_in": "r²SCAN", "starting_structure": "a calculated one from the Materials Project", "slab": {"atoms": 96, "thickness_A": 18.0, "surface_cell": {"a": 10.38, "b": 14.15, "gamma": 90.0}}}, "values": {"surface_energy_J_per_m2": 1.17, "work_function_eV": 2.97, "tensile_surface_stress_averaged_over_directions_N_per_m": 1.9, "outer_atoms_move_out_from_slab_middle_A": {"Y": -0.25}, "moment_within_spheres_of_topmost_atoms_μB": {"Co": 0.16}, "their_moment_within_spheres_in_the_crystal_μB": {"Co": 1.17}}, "ground_state": {"method": "r²SCAN", "program": "dft", "energy_above_hull_meV_per_atom": 0, "magnetic_order": "antiferromagnetic"}, "run_times": {"this_property": ["The learned potential PET-OMat, first guess at the structure, which DFT may not use (48 atoms): 10 s on 4 vCPUs (AMD EPYC).", "The learned potential PET-OMat, screening and relaxations of candidate slabs, 4 runs (at most 96 atoms): from 66 s (1 face) to 4.0 min (5 faces) on 16 vCPUs (AMD EPYC), summing to 8.3 min.", "r²SCAN relaxation in a fixed cell, 3 runs (96 atoms, spin-polarised, cell with vacuum): from 16 min to 19 min (both of those: 8 k-points, 6 steps) on 32 vCPUs (AMD EPYC), summing to 51 min.", "r²SCAN relaxation in a fixed cell, 2 runs (48 atoms, 16 k-points, spin-polarised, cell with vacuum, 6 steps): 3.6 to 5.3 min each on 16 vCPUs (AMD EPYC).", "r²SCAN single point, 4 runs (spin-polarised): from 7.7 min (96 atoms, 18 k-points, cell with vacuum) to 12 min (96 atoms, 24 k-points, cell with vacuum) on 32 vCPUs (AMD EPYC), summing to 40 min.", "r²SCAN single point, 4 runs (48 atoms, spin-polarised): from 3.4 min (36 k-points, cell with vacuum) to 15 min (216 k-points) on 16 vCPUs (AMD EPYC), summing to 29 min.", "Together these used 61 vCPU-hours.", "These runs were for 5 cuts of its faces together."]}}